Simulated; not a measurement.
{"step": "SiH2I2* → SiHI2* + H*", "covered_by": "F*, 24 in the cell, or 15.7 a nm²", "face": "TaSi₂(10-12)", "about": "Part of a network of reactions for the thermal atomic layer deposition of TaSi2 on itself. The slab was cut from the crystal at rev-vdW-DF2's lattice (a = 4.800, c = 6.586 Å), and is 7.6 Å thick, with its lowest 52% of atoms held and Si outermost. In rev-vdW-DF2 it had the lowest surface energy of 24 endings of 6 low-index faces that aren't polar, each in its smallest cell, at chemical potentials midway between those of the film's equilibria with its two neighbouring solids. In rev-vdW-DF2's tests of this slab with Cl, CO and an adatom, a finer k-mesh than the energies' moved an energy of adsorption by up to 0.009 eV (0.6%), a wider cell (where the site was the same) by 0.01 eV (0.7%), and more held layers by 0.06 eV (3.8%), where the percentages are of those energies' mean size.", "method": "Plane-wave PAW DFT in our DFT code. rev-vdW-DF2 made the structures and vibrations, from starts that learned potentials proposed, and r²SCAN+rVV10, optB88-vdW and RPBE are single points on those structures. optB88-vdW is close kin to rev-vdW-DF2, so their agreement shows little. RPBE has no dispersion, so it binds large fragments too weakly, to the slab and to each other. A star marks what is adsorbed. Energies are electronic, with no zero-point energy unless they say so. PET-MAD ran with D3 dispersion. The slab is Ta27Si60, with its lowest 45 atoms held, in a cell of 1.53 nm² by 25 Å, with a dipole correction. Its k-mesh is 2×2 shifted for structures and 3×3 shifted for energies, which are extrapolated from a Gaussian smearing of 0.2 eV. Each energy had a search for lower electronic states. rev-vdW-DF2's also tested for a magnet, and the other methods have spin only where it found one. In a bond or a structure the slab's atoms are marked (s) and the layer's (l), and z is from the slab's highest atom under the layer alone. Atoms count as bonded within 1.22 times the sum of their covalent radii plus 0.1 Å, and hollows of different stacking aren't told apart. Wavenumbers are with the slab held still, so by the reduced mass the stretch of a bond to one of its atoms is too low, by up to about half where that atom is much the lighter. The layer is held still too, so the stretch of a heavy atom's bond to one of its light atoms can be several times too low. The layer's copies are spectators, and whatever the equation names is added to them. Every structure has that same count, which stay whole on the slab but are arranged anew, and its energy is taken against the layer alone, as its own search arranged it, which needn't be the lowest way. What is added can squeeze the spectators into the rest of a small cell, which can cost more than on a wide face at this coverage. Only a metal atom that is added, bare or in a complex, may bond to spectators, and not if one of its ligands is their like. Any other bond to one counts as another species, and so as another step. Whether such a layer would form, or last at a process's temperature, isn't tested here. Each reactant and product is at its lowest found, in a cell of its own with the whole layer. But SiH2I2* was sought by landing the free molecule, so a lower form may lie behind a barrier. A path may pass through such a form, and the values still count from the given one.", "the_layer_alone_in_rev-vdW-DF2": {"copies_by_their_bonds": {"F to 1 Si": 12, "F to 1 Si and 1 Ta": 11, "F to 2 Si": 1}, "it_rebuilds_the_face": "It moves atoms of the slab by up to about 1.8 Å."}, "search": "The learned potential PET-MAD began 18 scans and 40 guesses with the bonds half made, tried tops in 80 further arrangements of the spectators, and refined the lowest. DFT tried 3 of its lowest paths, and a lower one may exist. Moves between sites, of the spectators too, are taken to be faster than the step.", "known_errors": ["Against 15 barriers of small molecules on Ru, Rh, Ir and NiAl, derived from measurements (three are those of functionals that match molecular beams, one of them RPBE), the mean absolute error was 0.41 eV (46% of the mean size) in rev-vdW-DF2, 0.50 (55%) in r²SCAN+rVV10, 0.35 (39%) in optB88-vdW and 0.16 (18%) in RPBE. On average rev-vdW-DF2 put the 7 from the gas 0.56 eV (77%) too low, the 5 splittings on the surface 0.29 eV (31%) too low and the 3 recombinations 0.28 eV (22%) too high. In rev-vdW-DF2, 29 differences between them of over 0.2 eV (0.87 on average) were 58% off, and 86% had the right sign. So rev-vdW-DF2 missed our pass mark (0.2 eV and 25%, with differences under 50% off and 85% right in sign). RPBE met it. Trends between faces are barely tested. No measured case had a halogen, a precursor or a large ligand, or was on Mo or a silicide.", "That check is of clean faces. Among spectators only two values were checked, water's binding among O on Ru and CO's barrier to burning among O on Rh (with 0.44 of a layer, against the measured 0.5), and the mean absolute error was 0.18 eV (20% of the mean size) in rev-vdW-DF2, 0.33 (37%) in r²SCAN+rVV10, 0.18 (21%) in optB88-vdW and 0.27 (30%) in RPBE. These are too few for a pass.", "A lower arrangement may exist. A fragment that is no step's reactant has seldom had such a start.", "Of 161 random states and tops on covered faces, a search twice as long from another seed found one lower by over 0.1 eV for 29 (18%), by 1.12 eV at most, and only a higher one for 25. It found one for 1 of the 2 that had none.", "In 14 random cases with no spin in the narrower cells, VASP's r²SCAN+rVV10 gave the saddles' heights over their two ends within 0.008 eV of this program's on average (1.0% of their mean size), and 0.04 eV at worst."], "outcome": "The top is a saddle that was converged on DFT's forces, with a negative curvature along its mode. DFT relaxations from its two sides gave the structures before and after it. Those could stop at 0.05 eV/Å, so either may be a shelf and no true minimum.", "top_above_the_reactants_eV": {"covered": {"rev-vdW-DF2": 1.18, "r²SCAN+rVV10": 1.19, "optB88-vdW": 1.17, "RPBE": 1.61, "range": "0.44 eV, 34% of their mean size (0.02 eV without RPBE)"}, "clean": {"rev-vdW-DF2": 0.02, "r²SCAN+rVV10": 0.01, "optB88-vdW": 0.16, "RPBE": -0.13}}, "top_above_the_free_molecule_eV": {"covered": {"r²SCAN+rVV10": 0.64, "optB88-vdW": 0.47, "RPBE": 1.84, "signs": "agree"}, "clean": {"rev-vdW-DF2": -1.14, "r²SCAN+rVV10": -1.14, "optB88-vdW": -0.99, "RPBE": -0.07}}, "top_above_the_products_eV": {"covered": {"rev-vdW-DF2": 1.45, "r²SCAN+rVV10": 1.45, "optB88-vdW": 1.41, "RPBE": 1.48, "range": "0.07 eV, 5% of their mean size (0.04 eV without RPBE)"}, "clean": {"rev-vdW-DF2": 0.48, "r²SCAN+rVV10": 0.52, "optB88-vdW": 0.56, "RPBE": 0.39}}, "reaction_energy_eV": {"covered": {"optB88-vdW": -0.24, "RPBE": 0.13, "signs": "differ, but only by RPBE's"}, "clean": {"rev-vdW-DF2": -0.46, "r²SCAN+rVV10": -0.51, "optB88-vdW": -0.41, "RPBE": -0.52}}, "rise_of_the_top_from_the_clean_face_eV": {"r²SCAN+rVV10": 1.78, "optB88-vdW": 1.45, "RPBE": 1.91, "signs": "agree"}, "rates": {"about": "By transition-state theory, at kT/h over the highest in free energy of the top and the two sides, with no tunnelling, diffusion or count of equivalent paths. Where two fragments meet, a constant is per site, and is to be multiplied by both coverages. The adsorbate's atoms vibrate harmonically on a rigid slab, with imaginary modes and those under 50 cm⁻¹ raised to that, which understates the entropy of what is loosely bound. They leave out the layer's own vibrations and the entropy of its arrangements.", "°C": [200, 300, 400], "forward": {"rev-vdW-DF2_zero_point_change_to_the_top_eV": -0.03, "rev-vdW-DF2_prefactor_over_the_top_at_300_°C_per_s": "1.9e+12", "log10_rate_constant_per_s": {"rev-vdW-DF2": [0.0, 2.1, 3.6], "r²SCAN+rVV10": [-0.1, 2.1, 3.6], "optB88-vdW": [0.1, 2.2, 3.7], "RPBE": [-4.5, -1.6, 0.5], "range": [4.6, 3.8, 3.2], "range_without_RPBE": [0.2, 0.1, 0.1]}}, "backward": {"rev-vdW-DF2_zero_point_change_to_the_top_eV": -0.03, "rev-vdW-DF2_prefactor_over_the_top_at_300_°C_per_s": "5.6e+12", "log10_rate_constant_per_s": {"rev-vdW-DF2": [-2.3, 0.3, 2.2], "r²SCAN+rVV10": [-2.4, 0.3, 2.2], "optB88-vdW": [-2.0, 0.6, 2.5], "RPBE": [-2.7, 0.1, 2.0], "range": [0.7, 0.5, 0.5], "range_without_RPBE": [0.4, 0.3, 0.3]}}, "from_the_gas": {"about": "Of an ideal gas that is trapped at every collision, and then either leaves or takes this step, on 15 sites a nm². It assumes a free way to where the path begins, which may be a ready hole in the layer, so the real chance may be orders of magnitude lower.", "collisions_per_site_and_s_at_10_Pa": [4800.0, 4400.0, 4000.0], "log10_chance_per_collision_if_the_way_in_is_free": {"rev-vdW-DF2": [-12.2, -10.8, -9.8], "r²SCAN+rVV10": [-11.9, -10.5, -9.5], "optB88-vdW": [-10.1, -9.0, -8.3], "RPBE": [-24.7, -21.1, -18.6], "range": [14.6, 12.1, 10.3], "range_without_RPBE": [2.1, 1.8, 1.5]}}}, "in_rev-vdW-DF2": {"apart": {"SiH2I2*": "I to 1 Si", "H*": "H to 1 Si and 1 Ta", "SiHI2*": "Si to 1 Si"}, "along_the_path": {"before": {"eV_against_the_top_on_the_structures_mesh": -1.11, "parting_Si2–H3_Å": 1.5, "bonded": "it lies clear of the slab"}, "top": {"eV_against_the_top_on_the_structures_mesh": 0.0, "parting_Si2–H3_Å": 1.82, "bonded": "Si to 1 Si; H to 1 Si"}, "after": {"eV_against_the_top_on_the_structures_mesh": -0.86, "parting_Si2–H3_Å": 2.98, "bonded": "Si to 1 Si; H to 1 Si and 1 Ta"}}, "at_the_top": {"bonds_to_the_slab_Å": {"Si2–Si(s)": [2.69], "H3–Si(s)": [1.56]}, "own_bonds_Å": {"I1–Si2": 2.43, "Si2–H3": 1.82, "Si2–H4": 1.49, "Si2–I5": 2.44}, "bader_charge_e": -0.16, "bader_charges_e": {"I1": -0.4, "Si2": 1.82, "H3": -0.63, "H4": -0.58, "I5": -0.37}, "work_function_eV": {"the_layer_alone": 6.28, "with_it": 5.77}, "wavenumbers_cm-1": "193i 9 25 32 47 66 96 304 391 530 648 721 844 1787 2175", "to_the_nearest_spectators_Å": ["H3–F(l) 2.19", "Si2–F(l) 3.18", "H4–F(l) 3.20"], "structure_Å": "I1 0.00 0.00 2.69; Si2 -1.28 -1.85 1.78; H3 -1.45 -1.13 0.11; H4 -2.74 -1.60 1.90; I5 -0.82 -3.96 2.92; Si(s) -0.55 -2.02 -0.81; F(l) -2.47 0.51 -0.93; F(l) 0.76 -0.96 -0.48; F(l) -5.55 -1.17 0.43"}}, "notes": ["SiH2I2* is bound differently on the clean face (I to 1 Si and 1 Ta; Si to 1 Si; I to 1 Ta), so the two faces' values are of unlike states.", "The clean face's top is no saddle.", "Where a top lies below the reactants or the products, the barrier is only the rise to the higher of those.", "In RPBE the reactant lies above the free molecule at this structure, so barriers and rates from that state mean little there."], "doubts": ["Some of these results are doubtful; see the notes after them."], "notes_on_the_results": {"doubts": ["SiH2I2*, with the layer, moves an atom of the slab by about 1.84 Å, so it doesn't simply lie on the face as that was cut.", "On PET-MAD 45 of 112 starts of SiH2I2* broke up, so it may split where it reaches the slab, as most of those starts put it in a ready hole in the layer. Its state is only the lowest that stayed whole.", "In rev-vdW-DF2 3 of 5 starts of SiH2I2* on the clean face didn't stay as they were. The lowest of those became SiHI* + H* + I*, 0.74 eV below the given state, which may be short-lived.", "On PET-MAD 26 of 112 starts of SiH2I2* on the clean face broke up, so it may split as it lands. Its state is only the lowest that stayed whole.", "H*, with the layer, moves an atom of the slab by about 1.8 Å, so it doesn't simply lie on the face as that was cut.", "SiHI2*, with the layer, moves an atom of the slab by about 1.82 Å, so it doesn't simply lie on the face as that was cut.", "In rev-vdW-DF2 2 of 5 starts of SiHI2* on the clean face didn't stay as they were. The lowest of those became SiHI* + I*, 0.58 eV below the given state, which may be short-lived.", "The top, with the layer, moves an atom of the slab by about 1.72 Å, so it doesn't simply lie on the face as that was cut."]}, "run_times": ["a search for a fragment's layers with the learned potential PET-MAD (123 atoms): 4,101 s on 16 vCPUs (AMD EPYC).", "anneals by molecular dynamics, and relaxations with a learned potential, and not DFT (111 atoms): 147 s on one shared H100.", "relaxations with a learned potential, and not DFT (111 atoms): 2 s on one shared H100.", "rev-vdW-DF2 relaxation of a slab in our DFT code, 5 runs (111 atoms): 88 to 277 s each on 16 vCPUs (AMD EPYC, Intel Xeon).", "rev-vdW-DF2 single point on a slab in our DFT code, with a search for lower electronic states, 6 runs (111 to 116 atoms): 29 to 546 s each on 16 vCPUs (AMD EPYC, Intel Xeon).", "a search for a fragment's poses with the learned potential PET-MAD (92 atoms): 1,098 s on 16 vCPUs (AMD EPYC).", "a search for a step's saddles with the learned potential PET-MAD, 2 runs (92 to 116 atoms): 696 to 1,901 s each on 16 vCPUs (AMD EPYC).", "a search for a fragment's poses among spectators with the learned potential PET-MAD (116 atoms): 1,215 s on 16 vCPUs (AMD EPYC).", "rev-vdW-DF2 search for a saddle and its ends in our DFT code, with the learned potential PET-MAD choosing the steps (116 atoms): 1,542 s on 16 vCPUs (AMD EPYC).", "r²SCAN+rVV10 single point on a slab in our DFT code, with a search for lower electronic states, 3 runs (111 to 116 atoms): 335 to 518 s each on 16 vCPUs (Intel Xeon).", "optB88-vdW single point on a slab in our DFT code, with a search for lower electronic states, 3 runs (111 to 116 atoms): 64 to 91 s each on 16 vCPUs (AMD EPYC).", "RPBE single point on a slab in our DFT code, with a search for lower electronic states, 3 runs (111 to 116 atoms): 52 to 126 s each on 16 vCPUs (AMD EPYC).", "rev-vdW-DF2 force constants of an adsorbate by finite differences in our DFT code (116 atoms): 623 s on 16 vCPUs (AMD EPYC)."]}